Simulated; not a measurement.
{"formula": "Bi3IrO7", "space_group": "Cmcm", "property": "pair of antisites", "of": {"defect": "Bi and Ir on each other's sites", "charge": 0}, "method": {"name": "r²SCAN supercell, relaxed in a fixed cell", "program": "dft", "known_error": "It wasn't checked against measurement; in our tests larger cells changed it by up to 0.52 eV, and may change it by more where the two atoms aren't neighbours or leave their sites."}, "notes": ["An element's sites are numbered in the order in which the structure lists them.", "The values leave out spin–orbit coupling.", "The remaining notes are on the crystal's structure and ground state.", "Without a U, r²SCAN can turn an insulating oxide or halide with moments into a metal.", "r²SCAN can give a metal moments that are too large, or that the real one lacks, and can choose the wrong order."], "caution": "The crystal's structure or ground state is in some doubt; see the notes after the results.", "structure": {"cell": {"a": 7.701, "b": 10.678, "c": 7.5}, "sites": [["Bi", "4a", 0, 0, 0], ["Bi", "8g", 0.2352, 0.2634, 0.25], ["Ir", "4b", 0, 0.5, 0], ["O", "4c", 0, 0.137, 0.25], ["O", "4c", 0, 0.4407, 0.25], ["O", "4c", 0, 0.8629, 0.25], ["O", "16h", 0.1918, 0.3781, 0.5308]], "relaxed_in": "r²SCAN", "starting_structure": "a calculated one from the Alexandria database"}, "values": {"energy_to_exchange_two_nearby_atoms_eV": null}, "ground_state": {"method": "r²SCAN", "program": "dft", "energy_above_hull_meV_per_atom": 32, "magnetic_order": "ferromagnetic", "kind_of_order_is_decided_in_this_method": false}, "notes_on_the_results": {"notes": ["Its energy isn't settled. Of the 13 atoms over 5.0 Å away, it moves 2 by more than the 0.5 Å that is allowed. The largest such move is O's 0.92 Å, so the supercell may be too small for it, or the crystal unstable. The crystal itself has a lower form, into which the defect lets it relax. With both atoms back on their own sites, the supercell of 66 atoms relaxes to 6 meV per atom under the crystal, or 0.39 eV in all. There Bi has moved furthest, by 0.31 Å, and to within 0.1 Å the space group is Cc. In a metal, so small a gain may come from the sampling of k-points. In a supercell of 66 atoms that repeats every 10.0 Å, the calculation gave 1.25 eV for the exchange of Bi2–Ir (3.95 Å). The swap is set against the supercell relaxed without it, which lies 0.39 eV under the undistorted crystal. The cell's net moment changed by −2.64 μB. A lone swap's energy in this crystal may be very different, so nothing here counts as a value. A learned potential (PET-OMat) gave DFT its first guess.", "The remaining notes are on the crystal's structure and ground state.", "The crystal lies 32 meV per atom above another structure of this formula, one built by analogy with a form of Bi₃SbO₇, in space group P-1.", "The magnetic order is undecided, since the lowest states are too close to rank with confidence.", "Spin–orbit coupling takes the ground state's largest spin moment from 0.29 to 0.20 μB."]}, "run_times": {"this_property": ["The learned potential PET-OMat, relaxations of a supercell with an antisite pair (66 atoms, 3 defect positions): 1.9 min on 16 vCPUs (AMD EPYC).", "r²SCAN relaxation in a fixed cell, 4 runs (66 atoms, 18 k-points, spin-polarised): from 4.2 min (10 steps) to 8.2 min (15 steps) on 16 vCPUs (AMD EPYC), summing to 23 min.", "r²SCAN single point, 8 runs (66 atoms, spin-polarised): from 76 s (18 k-points) to 15 min (180 k-points) on 16 vCPUs (AMD EPYC), summing to 49 min.", "r²SCAN single point (22 atoms, 540 k-points, spin-polarised): 3.2 min on 16 vCPUs (AMD EPYC).", "r²SCAN single point (22 atoms, 54 k-points, spin-polarised): 29 s on 4 vCPUs (Intel Xeon Gold 6455B).", "Together these used 21 vCPU-hours.", "Its runs, timed or not, include those on the perfect crystal."]}}